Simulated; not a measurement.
{"formula": "Li4Pr3Ge4", "space_group": "Immm", "property": "electric field gradients and quadrupole couplings", "method": {"name": "r²SCAN", "program": "our DFT code", "known_error": "In our tests on 74 crystals, 83 quadrupole couplings of various elements lay typically 10% from the measured ones, and within 25% four times in five, though small ones can be far off."}, "notes": ["The gradients are for atoms at rest. Vzz is the tensor's principal value of largest size. A coupling is the size of eQVzz/h, for the isotope's tabulated quadrupole moment Q (Stone, IAEA, INDC(NDS)-0833, 2021). A site's number counts its element's sites in the structure's order.", "In our tests on five metals of lanthanides with 4f in the core, each relaxed in both codes, our DFT code's and VASP's gradients at atoms other than the lanthanide and Pt differed by up to a quarter, and small ones and their asymmetries by more.", "Any hyperfine field from the 4f moments of Pr is left out.", "The remaining notes are on the crystal's structure and ground state.", "Pr is calculated as trivalent, with its 4f electrons held in the core, so their moment and levels are left out. Its PAW file is pslibrary's, regenerated with an added f projector that was set by agreement with VASP."], "caution": "Some of these results are doubtful; see the notes after them.", "values": {"sites": {"Li": {"Vzz_1e21_V_per_m2": 0.05, "asymmetry": 0.43, "Vzz_axis": "at 21° to its shortest bond (to Li)", "isotope": "7Li", "quadrupole_coupling_size_MHz": 0.05, "highest_NQR_line_MHz": 0.026}, "Pr1": {"Vzz_1e21_V_per_m2": null}, "Pr2": {"Vzz_1e21_V_per_m2": null}, "Ge1": {"Vzz_1e21_V_per_m2": 7.63, "asymmetry": 0.23, "isotope": "73Ge", "quadrupole_coupling_size_MHz": 36.2, "highest_NQR_line_MHz": 6.0}, "Ge2": {"Vzz_1e21_V_per_m2": 8.41, "asymmetry": 0.04, "isotope": "73Ge", "quadrupole_coupling_size_MHz": 39.8, "highest_NQR_line_MHz": 6.64}}}, "structure": {"cell": {"a": 4.458, "b": 6.879, "c": 14.848}, "sites": [["Li", "8l", 0, 0.31, 0.3287], ["Pr", "2a", 0, 0, 0], ["Pr", "4j", 0.5, 0, 0.368], ["Ge", "4h", 0, 0.1829, 0.5], ["Ge", "4i", 0, 0, 0.213]], "relaxed_in": "r²SCAN", "starting_structure": "a measured one from the Crystallography Open Database"}, "ground_state": {"method": "r²SCAN", "program": "our DFT code", "energy_above_hull_meV_per_atom": 0, "magnetic_order_without_4f_moments": "none"}, "notes_on_the_results": {"notes": ["In 10²¹ V/m², Vzz comes out as +8.65 (asymmetry 0.11) at Pr1 and +8.92 (asymmetry 0.10) at Pr2. That isn't given as a value, since the 4f electrons are frozen as a round shell, which leaves out their own gradient.", "At Ge1 and Ge2, a coarser mesh of k-points may change the gradient by up to a quarter, or by 0.04 × 10²¹ V/m² where it is small."]}, "run_times": {"this_property": ["Our DFT code, r²SCAN single point with electric field gradients, 2 runs (11 atoms): 9 s (432 k-points) and 12 s (960 k-points) on 16 vCPUs (AMD EPYC)."]}}